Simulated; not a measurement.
{"material": "P-3m1 HfTe₂(0001) on I4/mcm Hf₂Ge(112)", "family": "joints between two conductors", "design": {"substrate": "Hf2Ge", "film": "HfTe2", "fit": 1}, "method": "One abrupt interface between two stoichiometric slabs in vacuum, at 0 K, with the film strained to the substrate. Indices are on the axes of each space group's standard setting. Each crystal was relaxed beforehand in r²SCAN+rVV10 in VASP. The learned potential PET-MAD ranked its faces and endings, and with D3 chose the arrangement, and but for magnetic metals and some other magnets set the film's thinning and inner displacements and each slab's far face, which DFT holds as they are. r²SCAN+rVV10 in our DFT code (PAW, 480 eV, dipole correction) relaxed up to 6 Å on each side of the interface, and the same atoms of each slab alone, for up to three pairs of endings. The values are those of the pair with the highest work of separation less the cost of its two cuts, which is the potential's less what the bare slabs gain in DFT.", "check_against_measurements": {"summary": "The works were compared with published values for 30 pairs. The 6 pairs of solid elements, whose values rest on estimated surface energies, were 0.27 J/m² off (root mean square), but the 24 of a metal on a carbide, nitride or boride, mostly measured as liquid drops and then raised by 28% (the median by which the solid metals' calculated surface energies exceed their liquids' measured surface tensions), were 1.3 J/m² too high on average, and their differences hardly beat predicting none (1.15 against 1.26 J/m²). The work functions of 41 faces, nearly all of elements, were 0.31 eV off, and 0.11 eV too low on average. Works between other compounds, and the distance, are unchecked. About a fifth of the library was added after this comparison: most of its magnets, ordered alloys and semimetals, every crystal of over 24 atoms, and those with Pr, Nd or a noble gas.", "properties": {"work of separation": {"bar": "missed, with an error in a change of 1.18 J/m², against a bar of 0.45 and 1.44 for predicting no change", "least_change_taken_as_resolved": "1.45 J/m²"}, "contact potential": {"bar": "missed, with an error in a change of 0.41 eV, against a bar of 0.30 and 0.82 for predicting no change", "least_change_taken_as_resolved": "0.45 eV"}}}, "warnings": ["Nothing tests how far the two crystals would react in time, or whether this interface could be grown. Other faces, endings or oxygen contents can give very different values."], "caution": "Some of these results are doubtful; see the notes after them.", "substrate": {"formula": "Hf2Ge", "space_group": "I4/mcm", "lattice_lengths_A": [6.576, 6.576, 5.258], "face": "(112)", "cells_in_the_ending": 1, "outer_planes_before_relaxing": "Hf, Hf₂Ge₂ at 0.7 Å, Hf at 1.4 Å, Hf at 2.3 Å", "on_the_relaxed_bare_face": "each element's outermost atom lies at a depth of 0.0 Å for Hf and 0.2 Å for Ge", "bare_work_function_eV": 3.7}, "film": {"formula": "HfTe2", "space_group": "P-3m1", "lattice_lengths_A": [3.964, 3.964, 6.768], "face": "(0001)", "cells_in_the_ending": 1, "outer_planes_before_relaxing": "Te, Hf at 1.7 Å", "on_the_relaxed_bare_face": "each element's outermost atom lies at a depth of 0.0 Å for Te and 1.7 Å for Hf", "note": "The lattice lengths are the unstrained crystal's, and the bare levels the strained film's.", "bare_work_function_eV": 4.94}, "fit": "7 cells of HfTe₂(0001) on 2 of Hf₂Ge(112), with [1-540] along [11-1], in 99.3 Å² and 114 atoms; the film is strained by +2.4% and +1.9% in the plane and −1.7% along its normal", "values": {"work_of_separation_J_per_m2": 1.17, "shortest_distance_across_A": 2.85, "contact_potential_eV": 1.25}, "standard_errors": {"work_of_separation_J_per_m2": 0.07, "contact_potential_eV": 0.25, "shortest_distance_across_A": 0.06}, "definitions": {"work_of_separation_J_per_m2": "The energy to part the interface into two relaxed slabs, with the film still strained.", "shortest_distance_across_A": "The shortest distance between an atom of the substrate and one of the film.", "contact_potential_eV": "The film's work function less the substrate's, on the bare faces that join.", "standard_errors": "Rough allowances for tied endings, a field in a slab, charge in r²SCAN's bands or a semimetal's gap on the k-mesh. They aren't statistical, and leave out the method's own error."}, "search": ["the learned potential PET-MAD, with D3's dispersion, relaxed 48 placings of 3 pairs of endings, and has a work of separation of 1.21 J/m² for this one", "Hf₂Ge ends, before relaxing and in one cell of its face, in Hf, Hf₂Ge₂ at 0.7 Å, Hf at 1.4 Å, Hf at 2.3 Å", "HfTe₂ ends, before relaxing and in one cell of its face, in Te, Hf at 1.7 Å"], "other_endings": ["in the same DFT with Hf₂Ge ending in Hf, Hf at 0.9 Å, Hf₂Ge₂ at 1.6 Å, Hf at 2.3 Å, which ranks 0.02 J/m² behind: contact potential +1.70 eV and work of separation 1.31 J/m², with a bare work function of 3.24 eV for Hf₂Ge and Te–Hf nearest across (its joined cell's furthest atom, of Te, moved 0.51 Å)", "in the same DFT with Hf₂Ge ending in Hf₂Ge₂, Hf at 0.7 Å, Hf at 1.6 Å, Hf₂Ge₂ at 2.3 Å, which ranks 0.40 J/m² behind: contact potential +1.18 eV and work of separation 0.92 J/m², with a bare work function of 3.76 eV for Hf₂Ge and Te–Hf nearest across (its joined cell's furthest atom, of Hf, moved 0.20 Å)", "another pair of endings ties with the first, in this ranking or in the potential's alone, so its values could have come first"], "bonding": "shortest distance across 2.85 Å (Te–Hf, the film's atom first); contacts within 1.17 times their covalent radii and 0.7 Å of both atoms' shortest: Te–Hf 13.1 per nm² at 2.85–3.55 Å", "structure": {"cell_A": [[-10.683, 0.0, 0.0], [-5.342, -9.3, 0.0], [0.0, 0.0, 38.4]], "symbols": "Hf Hf Hf Ge Ge Hf Hf Hf Hf Ge Ge Hf Hf Hf Hf Ge Ge Hf Hf Hf Hf Ge Ge Hf Hf Hf Hf Ge Ge Hf Hf Hf Hf Ge Ge Hf Hf Hf Hf Ge Ge Hf Hf Hf Hf Ge Ge Hf Hf Hf Hf Ge Ge Hf Hf Hf Hf Ge Ge Hf Hf Hf Hf Ge Ge Hf Hf Hf Hf Ge Ge Hf Te Hf Te Te Hf Te Te Hf Te Te Hf Te Te Hf Te Te Hf Te Te Hf Te Te Hf Te Te Hf Te Te Hf Te Te Hf Te Te Hf Te Te Hf Te Te Hf Te", "substrate_atoms": 72, "positions_from_the_learned_potential_A": [[-7.65, -2.33, 6.86], [-6.3, -5.41, 7.43], [-6.3, -8.55, 7.43], [-8.94, -4.65, 7.19], [-8.94, -9.3, 7.19], [-10.39, -2.32, 8.17], [-8.8, -6.98, 8.73], [-7.52, -0.88, 9.63], [-7.52, -3.77, 9.63], [-10.17, -9.28, 9.64], [-10.17, -4.67, 9.64], [-6.28, -6.97, 10.27], [-10.09, -2.32, 11.25], [-8.82, -5.53, 11.91], [-8.82, -8.42, 11.91], [-6.15, -4.65, 11.91], [-6.15, -9.3, 11.91], [-7.57, -2.32, 12.62], [-6.03, -6.97, 13.49], [-10.12, -0.88, 14.2], [-10.12, -3.77, 14.2], [-7.45, -9.3, 14.2], [-7.45, -4.65, 14.2], [-8.85, -6.98, 14.87], [-7.35, -2.32, 15.81], [-6.08, -5.56, 16.45], [-6.1, -8.44, 16.51], [-8.79, -4.66, 16.47], [-3.41, -0.02, 16.51], [-10.15, -2.31, 17.35], [-8.57, -6.98, 17.99], [-7.32, -0.78, 18.71], [-7.33, -3.85, 18.67], [-4.67, -0.04, 18.74], [-9.97, -4.66, 18.78], [-6.01, -6.91, 19.35], [-2.31, -2.33, 6.86], [-11.64, -5.41, 7.43], [-11.64, -8.55, 7.43], [-3.6, -4.65, 7.19], [-14.28, -9.3, 7.19], [-5.05, -2.32, 8.17], [-14.14, -6.98, 8.73], [-2.18, -0.88, 9.63], [-2.18, -3.77, 9.63], [-15.51, -9.28, 9.64], [-4.83, -4.67, 9.64], [-11.62, -6.97, 10.27], [-4.75, -2.32, 11.25], [-3.48, -5.53, 11.91], [-14.17, -8.42, 11.91], [-11.5, -4.65, 11.91], [-11.5, -9.3, 11.91], [-2.23, -2.32, 12.62], [-11.37, -6.97, 13.49], [-4.78, -0.88, 14.2], [-4.78, -3.77, 14.2], [-12.79, -9.3, 14.2], [-12.79, -4.65, 14.2], [-14.19, -6.97, 14.87], [-1.99, -2.33, 15.86], [-11.44, -5.52, 16.51], [-11.42, -8.41, 16.47], [-3.43, -4.64, 16.51], [-14.12, -9.28, 16.49], [-4.83, -2.33, 17.26], [-13.86, -6.95, 18.01], [-2.02, -0.8, 18.93], [-12.7, -3.87, 18.82], [-15.32, -9.23, 18.84], [-4.69, -4.64, 18.78], [-11.25, -7.03, 19.43], [-9.09, -5.43, 31.54], [-6.8, -5.87, 29.83], [-8.32, -7.65, 28.12], [-9.09, -5.48, 24.8], [-6.78, -5.98, 23.14], [-8.29, -7.6, 21.21], [-4.51, -0.12, 31.54], [-2.22, -0.56, 29.83], [-3.74, -2.34, 28.12], [-4.51, -0.03, 24.81], [-2.23, -0.58, 23.16], [-3.6, -2.34, 21.27], [-12.9, -6.76, 31.54], [-10.61, -7.2, 29.83], [-12.14, -8.98, 28.12], [-12.87, -6.75, 24.8], [-10.61, -7.18, 23.05], [-12.26, -9.04, 21.48], [-8.33, -1.45, 31.54], [-6.04, -1.89, 29.83], [-7.56, -3.67, 28.12], [-8.16, -1.53, 24.87], [-5.77, -1.92, 23.13], [-7.54, -3.62, 21.52], [-6.04, -8.09, 31.54], [-14.43, -8.53, 29.83], [-10.61, -1.01, 28.12], [-6.14, -8.09, 24.96], [-14.56, -8.65, 23.4], [-10.62, -1.04, 21.51], [-12.14, -2.78, 31.54], [-9.85, -3.21, 29.83], [-11.38, -4.99, 28.12], [-12.13, -2.72, 24.96], [-9.85, -3.18, 23.3], [-11.42, -4.85, 21.48], [-5.27, -4.1, 31.54], [-2.98, -4.54, 29.83], [-4.51, -6.32, 28.12], [-5.32, -4.13, 24.87], [-3.01, -4.39, 23.28], [-4.34, -6.42, 21.65]], "relaxed_positions_A": [[-7.65, -2.33, 6.86], [-6.3, -5.41, 7.43], [-6.3, -8.55, 7.43], [-8.94, -4.65, 7.19], [-8.94, -9.3, 7.19], [-10.39, -2.32, 8.17], [-8.8, -6.98, 8.73], [-7.52, -0.88, 9.63], [-7.52, -3.77, 9.63], [-10.17, -9.28, 9.64], [-10.17, -4.67, 9.64], [-6.28, -6.97, 10.27], [-10.09, -2.32, 11.25], [-8.82, -5.53, 11.91], [-8.82, -8.42, 11.91], [-6.15, -4.65, 11.91], [-6.15, -9.3, 11.91], [-7.57, -2.32, 12.62], [-6.03, -6.97, 13.49], [-10.12, -0.88, 14.2], [-10.12, -3.77, 14.2], [-7.45, -9.3, 14.2], [-7.45, -4.65, 14.2], [-8.85, -6.99, 14.89], [-7.35, -2.33, 15.83], [-6.1, -5.56, 16.47], [-6.11, -8.46, 16.52], [-8.8, -4.68, 16.48], [-3.43, -0.02, 16.53], [-10.14, -2.31, 17.3], [-8.62, -6.99, 18.05], [-7.34, -0.79, 18.74], [-7.36, -3.87, 18.67], [-4.69, -0.06, 18.78], [-9.98, -4.64, 18.78], [-6.01, -6.93, 19.4], [-2.31, -2.33, 6.86], [-11.64, -5.41, 7.43], [-11.64, -8.55, 7.43], [-3.6, -4.65, 7.19], [-14.28, -9.3, 7.19], [-5.05, -2.32, 8.17], [-14.14, -6.98, 8.73], [-2.18, -0.88, 9.63], [-2.18, -3.77, 9.63], [-15.51, -9.28, 9.64], [-4.83, -4.67, 9.64], [-11.62, -6.97, 10.27], [-4.75, -2.32, 11.25], [-3.48, -5.53, 11.91], [-14.17, -8.42, 11.91], [-11.5, -4.65, 11.91], [-11.5, -9.3, 11.91], [-2.23, -2.32, 12.62], [-11.37, -6.97, 13.49], [-4.78, -0.88, 14.2], [-4.78, -3.77, 14.2], [-12.79, -9.3, 14.2], [-12.79, -4.65, 14.2], [-14.19, -6.97, 14.89], [-1.99, -2.33, 15.86], [-11.45, -5.52, 16.5], [-11.44, -8.42, 16.49], [-3.44, -4.65, 16.5], [-14.13, -9.28, 16.48], [-4.83, -2.34, 17.25], [-13.9, -6.95, 18.01], [-2.03, -0.82, 18.92], [-12.73, -3.9, 18.84], [-15.33, -9.25, 18.81], [-4.72, -4.64, 18.8], [-11.28, -7.01, 19.4], [-9.13, -5.4, 31.57], [-6.84, -5.83, 29.86], [-8.36, -7.61, 28.15], [-9.1, -5.45, 24.85], [-6.82, -5.89, 23.09], [-8.32, -7.56, 21.19], [-4.55, -0.08, 31.57], [-2.26, -0.52, 29.86], [-3.78, -2.3, 28.15], [-4.53, -0.01, 24.83], [-2.26, -0.57, 23.2], [-3.61, -2.34, 21.32], [-12.94, -6.72, 31.57], [-10.65, -7.16, 29.86], [-12.18, -8.94, 28.15], [-12.87, -6.77, 24.84], [-10.55, -7.14, 23.07], [-12.29, -8.96, 21.49], [-8.36, -1.41, 31.57], [-6.07, -1.85, 29.86], [-7.6, -3.63, 28.15], [-8.23, -1.5, 24.87], [-5.86, -1.87, 23.14], [-7.61, -3.52, 21.48], [-6.08, -8.05, 31.57], [-14.47, -8.49, 29.86], [-10.65, -0.97, 28.15], [-6.17, -8.02, 24.93], [-14.58, -8.62, 23.38], [-10.69, -1.06, 21.53], [-12.18, -2.74, 31.57], [-9.89, -3.18, 29.86], [-11.41, -4.96, 28.15], [-12.18, -2.71, 24.98], [-9.92, -3.19, 23.3], [-11.5, -4.87, 21.49], [-5.31, -4.07, 31.57], [-3.02, -4.5, 29.86], [-4.55, -6.28, 28.15], [-5.37, -4.07, 24.9], [-3.06, -4.45, 23.34], [-4.37, -6.37, 21.65]], "largest_force_eV_per_A": 0.023}, "notes_on_the_results": {"warnings": ["HfTe₂ has few states at its Fermi level, which its faces, strain or doping can therefore move, and it's calculated without spin–orbit coupling. On this k-mesh its slab shows a gap of 0.20 eV, within which that level is unsure, and the standard errors allow half of it."]}, "run_times": ["structure search with the learned potential PET-MAD and D3 (114 atoms): 126 s on 16 vCPUs (Intel Xeon).", "r²SCAN+rVV10 relaxation of a slab in our DFT code, 7 runs (42 to 114 atoms): 35 to 515 s each on 16 vCPUs (AMD EPYC, Intel Xeon).", "r²SCAN+rVV10 single point of a slab in our DFT code, 3 runs (114 atoms): 536 to 920 s each on 60 vCPUs (AMD EPYC, Intel Xeon).", "r²SCAN+rVV10 single point of a slab in our DFT code, 4 runs (42 to 72 atoms): 190 to 487 s each on 16 vCPUs (AMD EPYC)."]}